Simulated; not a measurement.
{"formula": "Ba4Sn3O10", "space_group": "Cmce", "property": "band gap under pressure", "method": {"name": "r²SCAN, from cells of slightly less and more volume with the shape and atoms relaxed, at 0 K", "program": "dft", "known_error": "In our tests of r²SCAN on nine mostly stiff crystals without moments, the gap's dE/d ln V was on average 1.0 eV from the measured one and its dE/dP 7 meV per GPa, though a soft crystal's error per GPa can be many times that."}, "notes": ["The slopes leave out spin–orbit coupling, which can change them.", "The remaining notes are on the crystal's structure and ground state.", "The gap in r²SCAN is typically 20 to 30% too narrow, by our tests."], "caution": "The crystal's structure or ground state is in some doubt; see the notes after the results.", "structure": {"cell": {"a": 5.983, "b": 13.424, "c": 13.841}, "sites": [["Ba", "8f", 0, 0.032, 0.3573], ["Ba", "8f", 0, 0.2357, 0.114], ["Sn", "4a", 0, 0, 0], ["Sn", "8f", 0, 0.1353, 0.8452], ["O", "8e", 0.25, 0.3858, 0.25], ["O", "8f", 0, 0.0315, 0.1456], ["O", "8f", 0, 0.2181, 0.3362], ["O", "16g", 0.2271, 0.1116, 0.9622]], "relaxed_in": "r²SCAN", "starting_structure": "a calculated one from the Materials Project"}, "values": {"gap_slope_with_pressure_meV_per_GPa": 55.4, "gap_slope_with_log_volume_eV": -4.84, "least_direct_gap_slope_with_log_volume_eV": -5.16, "hydrostatic_bulk_modulus_GPa": 87.4}, "ground_state": {"method": "r²SCAN", "program": "dft", "energy_above_hull_meV_per_atom": 80, "band_gap_eV": 3.7, "band_gap_with_spin_orbit_eV": 3.71, "magnetic_order": "none"}, "notes_on_the_results": {"notes": ["With 2% less and more volume (steps of 0.02 in ln V), and the shape and atoms relaxed, the pressure changes by +1.84 and −1.66 GPa, which is a bulk modulus of 87.4 GPa. Each 1% of volume changes a by 0.30%, b by 0.18% and c by 0.52%.", "The r²SCAN gap changes by +95 meV when squeezed and by −99 meV when stretched, so dE/d ln V is −4.84 eV and dE/dP is 55.4 meV per GPa.", "The least direct gap changes by +101 meV when squeezed and by −105 meV when stretched, so its dE/d ln V is −5.16 eV and its dE/dP is 59.0 meV per GPa.", "The remaining notes are on the crystal's structure and ground state.", "The crystal lies 80 meV per atom above another structure of this formula, one from the Materials Project in space group I4/mmm."]}, "run_times": {"this_property": ["r²SCAN relaxation in a fixed cell, 6 runs (34 atoms, 80 k-points): from 21 s (1 step) to 54 s (6 steps) on 16 vCPUs (AMD EPYC), summing to 3.9 min.", "r²SCAN single point with band energies, 3 runs (34 atoms, 16 k-points, bands at 23 k-points): 12 to 14 s each on 16 vCPUs (AMD EPYC), summing to 39 s.", "Together these used 72 vCPU-minutes."]}}